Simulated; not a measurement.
{"material": "amorphous Zr₄₅Ti₂₇Ta₂₁Lu₇ oxide", "nominal_atomic_percent": {"Lu": 2.28, "O": 67.43, "Ta": 6.84, "Ti": 8.79, "Zr": 14.66}, "how_its_cells_were_made": "The learned potential PET-MAD-S 1.6 cooled 6 melts of about 102 atoms (starting temperature 3600 to 4000 K) at 78 to 89 K/ps, with its pressure corrected to DFT's, to 45% of their starting temperature, and then to 300 K in a few ps. VASP, in r²SCAN+rVV10 without spin, then relaxed each glass's atoms and volume at 0 K. Springs kept the hot anions from pairing. So fast a quench leaves more disorder than a real glass has, and the composition may really crystallise or unmix.", "cell": "Number 5 of 6. One cell's values scatter about the glass's.", "atoms_in_the_cell": {"Lu": 1, "O": 67, "Ta": 7, "Ti": 9, "Zr": 15}, "structure": {"method": "A learned potential's quench, last relaxed in r²SCAN+rVV10 by our DFT code.", "cubic_cell_side_angstrom": 10.52, "positions_angstrom": {"Lu": [[5.27, 2.06, 8.99]], "O": [[7.5, 5.97, 10.17], [4.25, 3.11, 0.1], [8.93, 2.04, 6.56], [8.82, 5.29, 1.73], [9.07, 0.64, 3.91], [5.17, 9.23, 7.34], [3.99, 10.07, 5.29], [3.48, 2.55, 5.25], [8.7, 4.53, 6.05], [7.68, 6.08, 4.14], [4.13, 5.84, 0.61], [8.91, 8.63, 10.27], [7.26, 10.34, 6.36], [2.3, 8.48, 7.75], [2.44, 5.86, 8.54], [0.22, 0.7, 1.26], [6.12, 1.62, 4.7], [2.46, 7.75, 5.02], [1.46, 5.17, 0.36], [3.29, 2.81, 2.77], [7.02, 0.51, 9.26], [5.31, 5.88, 8.59], [3.99, 6.95, 6.68], [6.27, 7.97, 5.51], [2.7, 5.5, 3.16], [8.99, 2.58, 8.99], [4.16, 0.97, 7.36], [8.66, 8.36, 4.8], [0.89, 3.39, 3.2], [6.49, 1.89, 7.19], [1.0, 3.02, 8.75], [5.83, 8.93, 0.85], [1.16, 9.12, 10.35], [3.17, 0.04, 1.99], [6.84, 8.21, 8.99], [5.24, 4.54, 2.97], [3.84, 3.58, 8.08], [1.79, 2.43, 0.47], [0.17, 6.07, 3.79], [8.85, 9.37, 7.71], [0.51, 9.11, 3.17], [0.28, 7.94, 6.18], [0.29, 7.34, 8.79], [8.18, 0.11, 1.25], [9.94, 0.46, 9.15], [6.51, 9.78, 3.54], [6.83, 3.71, 1.13], [9.39, 5.01, 8.89], [0.42, 0.12, 6.52], [9.69, 3.26, 0.74], [6.31, 6.58, 1.96], [4.25, 0.17, 9.98], [2.75, 5.13, 5.84], [8.14, 6.96, 7.08], [1.11, 2.98, 5.91], [3.06, 7.84, 1.73], [1.5, 0.72, 4.32], [2.06, 0.35, 8.27], [0.39, 5.51, 6.65], [0.49, 7.15, 1.4], [6.69, 3.63, 9.06], [4.83, 7.54, 3.66], [8.43, 8.25, 2.28], [5.71, 1.44, 1.8], [5.75, 4.5, 6.1], [3.79, 8.24, 9.82], [7.68, 3.27, 3.66]], "Ta": [[0.08, 1.96, 10.2], [2.36, 3.81, 4.52], [1.87, 6.77, 6.78], [7.08, 7.98, 3.5], [3.65, 9.77, 8.41], [7.24, 4.87, 2.68], [8.08, 4.07, 10.1]], "Ti": [[5.52, 0.53, 6.03], [8.29, 0.83, 7.82], [7.1, 8.59, 7.07], [4.34, 6.16, 2.42], [4.02, 9.44, 0.93], [4.47, 5.12, 7.2], [7.33, 9.68, 10.47], [4.88, 2.98, 1.79], [4.37, 8.23, 5.39]], "Zr": [[1.88, 7.17, 10.25], [10.07, 9.22, 1.31], [0.41, 9.42, 8.23], [1.65, 7.44, 3.21], [9.38, 6.45, 5.45], [8.8, 7.0, 8.96], [2.22, 1.19, 6.18], [10.15, 9.87, 4.86], [2.61, 3.96, 9.69], [10.1, 3.66, 7.29], [7.32, 1.0, 3.03], [7.19, 3.19, 5.74], [0.23, 4.92, 1.97], [1.79, 1.41, 2.44], [5.67, 6.88, 10.2]]}}, "density": {"method": "The volume that VASP's r²SCAN+rVV10 gave after the learned potential's quench.", "known_error": "It was 4% from the measured density (root mean square) in 45 oxide glasses and dense films.", "g_per_cm3": 6.15}, "thermal_conductivity": {"method": "Calculated by the harmonic theory of Allen and Feldman, in r²SCAN+rVV10 without spin, by our plane-wave PAW DFT code. That relaxed the cell's atoms again at its volume, to 0.003 eV/Å, and found its force constants by perturbation theory, at 500 eV and Γ. They were interpolated to 4×4×4 wavevectors, with the long-ranged forces of the Born charges. A mode's diffusivity sums its couplings to the others by the heat flux, and we gave that sum's delta function a Gaussian's standard deviation of 1.2 meV, which is four spacings of the lower half of the modes. The modes have Bose–Einstein statistics, and the structure is frozen at every temperature. Anharmonicity, the long free paths of sound waves, any electrons' heat and a film's interfaces are left out.", "known_error": "It usually reads low, and it failed its check on films. For about 55 bulk oxide glasses at room temperature, it gave a median 0.8 of the measured value, and 0.65 to 1.1 for eight in ten. About a quarter of those were measured as diffusivities, which we multiplied by our own heat capacities. For 19 oxide and nitride films the median was 0.8 too, but that range was 0.5 to 1.6, and it predicted the changes between one laboratory's films no better than assuming none. In–Zn and In–Ga–Zn oxides read 0.45 to 0.75, and no oxide of Hf or Zr could be checked. Other temperatures are nearly unchecked, and the cold values can be much lower still, as Si₃N₄'s was at 100 K.", "at_300_k_w_per_m_k": 1.01, "along_x_y_and_z_at_300_k_w_per_m_k": [1.02, 1.0, 1.0], "by_temperature_w_per_m_k": {"100 K": 0.464, "150 K": 0.668, "200 K": 0.821, "250 K": 0.931, "300 K": 1.01, "400 K": 1.11, "500 K": 1.17, "600 K": 1.2}}, "dielectric_response": {"method": "Perturbation theory in r²SCAN+rVV10 by our DFT code, on a shifted 2×2×2 mesh, with the ions' part from the harmonic modes at Γ. One soft mode can dominate that part in a cell.", "known_error": "These weren't themselves checked against measurements. In 356 oxide cells both constants were a median 2% above those of a method in VASP, whose static constant erred by about 25% against measured oxides. That one was 1.6 to 1.8 times too high for five of nine films with much La or Zr, and only 0.4 to 0.6 of the four highest measured constants, those of Nb₂O₅, SrTa₂O₆, LaLuO₃ and a bismuth borate.", "electronic_dielectric_constant": 5.08, "static_dielectric_constant": 26.8, "mean_born_charges_e": {"Lu": 4.16, "O": -2.59, "Ta": 6.07, "Ti": 4.98, "Zr": 5.45}}, "run_times": ["r²SCAN+rVV10 relaxation, perturbation theory with a field and Allen–Feldman sums in our DFT code (99 atoms): 720 s on 16 vCPUs (AMD EPYC)."]}